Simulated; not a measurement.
{"formula": "CrMn2GaC", "space_group": "P4/mmm", "property": "a calculation that gave no result", "of": {"calculation": "magnetocrystalline anisotropy", "settings": {"functional": "r2SCAN", "self-consistent": false}}, "method": {"name": "magnetocrystalline anisotropy, for the crystal as relaxed in r²SCAN", "program": "dft"}, "notes": ["The remaining notes are on the crystal's structure and ground state.", "r²SCAN puts the magnetic metals Cr, Fe and Co too low in energy beside many of their compounds, so one that has been made can seem unstable, most of all where that element is among its competing phases.", "r²SCAN can give a metal moments that are too large, or that the real one lacks, and can choose the wrong order."], "caution": "The crystal's structure or ground state is in some doubt; see the notes after the results.", "structure": {"cell": {"a": 3.961, "c": 3.872}, "sites": [["Cr", "1a", 0, 0, 0], ["Mn", "2e", 0, 0.5, 0.5], ["Ga", "1c", 0.5, 0.5, 0], ["C", "1b", 0, 0, 0.5]], "relaxed_in": "r²SCAN", "starting_structure": "a calculated one, made by putting other elements into a structure from the Materials Project or the Crystallography Open Database and relaxing it with the learned potential PET-OMat"}, "ground_state": {"method": "r²SCAN", "program": "dft", "energy_above_hull_meV_per_atom": 11, "magnetic_order": "antiferromagnetic"}, "notes_on_the_results": {"notes": ["The anisotropy is not settled, since the spins' response to spin–orbit coupling comes out unstable. An unstable response may be the method's fault, or the calculated collinear order may be no minimum.", "The remaining notes are on the crystal's structure and ground state.", "The crystal's relaxation began in space group P4/mbm with 10 atoms in the primitive cell, and ended within 0.03 Å of the higher symmetry of space group P4/mmm.", "In its magnetic order, a distortion strains the crystal by up to 1.9%, which is averaged out in the structure that is given."]}, "run_times": {"this_calculation": ["r²SCAN single point with force-theorem magnetic anisotropy, stopped by an error, 3 runs (20 atoms, 245 k-points, spin-polarised): 58 s to 2.0 min each on 16 vCPUs, summing to 4.7 min."]}}